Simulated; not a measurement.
{"property": "binding energies and charge levels of a defect pair", "host": "β-Si₃N₄", "formula": "Si3N4", "space_group": "P6_3/m", "defect": "Al on a site of Si next to C on a site of N", "symbol": "Al_Si–C_N", "method": "The defects' values and the gaps are calculated by DFT, and not measured. The main ones are the hybrid HSE06's, with PBE0's and r²SCAN's beside them where those were obtained. The program is the DFT code, a plane-wave PAW code, at 420 eV, with one mean-value k-point in each supercell. In every functional the cell is held at r²SCAN's lattice, and the host's sites and the distances between them are r²SCAN's. At each charge r²SCAN relaxed many starts in the small cell (sites, bonds made or broken, spins and random moves), and the best of those in the main cell. HSE06 then relaxed the best few at the charges that might be stable, with further starts where a carrier might settle on one atom. PBE0, whose gap is wider, relaxed HSE06's lowest states again. Charged cells have Kumagai and Oba's correction (Phys. Rev. B 89, 195205), by our own code, with the static permittivity. Band edges are the perfect crystal's in the same functional, a hybrid's from a coarse mesh plus r²SCAN's change to a fine one, and they aren't shifted to the measured gap. As a check of the size, r²SCAN's lowest structures were relaxed again in the large cell. There is no spin–orbit coupling, dispersion term or vibrational energy. Each run's spin is collinear and fixed. Open shells with no net spin were tried only on dangling bonds in a covalent crystal, or where some moments had turned over by themselves. Holes on separate anions were mostly tried only with parallel spins, so their net spin is undecided.", "known_error": "Against 60 measured levels of pairs, most of them in Si and none a deep one in an oxide, this method's HSE06 missed by 0.09 eV on average and by at most 0.42, so close levels or spins may be in the wrong order, and 14 of the 60 came out metastable or at or beyond a band's edge. Against 18 measured binding energies HSE06 missed by 0.21 eV on average and by at most 0.74, nearly always binding too strongly. Other functionals' values weren't checked against measurements. Levels in wide-gap oxides and nitrides are probably less sure, since they move with the share of exact exchange. The large cell moved about 95% of r²SCAN's levels and bindings by 0.09 eV or less, though it tends to move a layered host's further. Searching 61 defects again, with three times the random moves, found a lower state in HSE06 for 5 of them, by 0.2 to 0.5 eV, and at 7 of 183 stable charges.", "definitions": "The two parts are nearest neighbours of their kinds of site, and an interstitial lies beside its partner or on an atom beside it. A binding energy is the separate parts' energy less the pair's, so it's positive where they attract. At a fixed charge the parts share it in the cheapest way that their counted states allow, which may leave a hole (h⁺) or an electron (e⁻) to the crystal. At a given Fermi level each has its own stable charge, and electrons come and go at that level. A neutral defect is the lowest of its neutral state and its charged ones with their carriers given to the crystal, at the band's edge or self-trapped. Each charge has the lowest sites, shape and spin that were found for it, so a level may join states on unlike sites. Levels are thermodynamic. Stable charges, structures and unlabelled values are HSE06's. A level at or just beyond an edge is of a localised state, and may lie inside the real gap, above all where HSE06's is too narrow. Another functional's values are for the same charges, from its own valence band, and may lie outside its own gap. They're left out where no such state was obtained in it, or its lowest isn't counted. A state isn't counted if a carrier has over 30% of its weight spread on the far half of the atoms, so shallow, hydrogen-like levels are missing, and such a donor or acceptor shows as charged across the gap. Nor is one in which the host breaks down at an extreme charge, by joining its anions with more holes than the parts bring or by further atoms leaving their sites, though most that have a milder charge's shape do count, as do most pairs with v_O at +2. Such states weren't searched in full. A state's energy is its cell's less the perfect cell's, with its electrons exchanged at the valence band's top and no reservoir for its atoms. Its nearest atoms are in Å from its middle. An atom's moment is the spin in its share of the cell, which can be a neighbour's dangling bond's. A small v is a vacancy.", "notes_with_values_in_HSE06_unless_they_name_another_method": [], "band_gap_eV": {"HSE06": 5.78, "PBE0": 6.54, "r2SCAN": 4.99}, "binding_energies": {"at_fixed_charge": [{"reaction": "Al_Si(0) + C_N(+1) → Al_Si–C_N(+1)", "binding_eV": {"HSE06": 0.01, "PBE0": 0.01, "r2SCAN": -0.11, "r2SCAN_in_the_large_cell": -0.08}}, {"reaction": "Al_Si(-1) + C_N(+1) → Al_Si–C_N(0)", "binding_eV": {"HSE06": 0.38, "PBE0": 0.38, "r2SCAN": 0.35, "r2SCAN_in_the_large_cell": 0.36}}, {"reaction": "Al_Si(-1) + C_N(0) → Al_Si–C_N(-1)", "binding_eV": {"HSE06": -0.45, "PBE0": -0.44, "r2SCAN": -0.47, "r2SCAN_in_the_large_cell": -0.47}}, {"reaction": "Al_Si(-1) + C_N(-1) → Al_Si–C_N(-2)", "binding_eV": {"HSE06": -1.37, "PBE0": -1.37, "r2SCAN": -1.37, "r2SCAN_in_the_large_cell": -1.39}}], "by_fermi_level_in_HSE06": [{"fermi_level": "the valence band's top", "reaction": "Al_Si(0) + C_N(+1) → Al_Si–C_N(+1)", "binding_eV": {"HSE06": 0.01}}, {"fermi_level": "mid-gap", "reaction": "Al_Si(-1) + C_N(-1) → Al_Si–C_N(-1) + e⁻", "binding_eV": {"HSE06": -1.28}}, {"fermi_level": "the conduction band's bottom", "reaction": "Al_Si(-1) + C_N(-1) → Al_Si–C_N(-2)", "binding_eV": {"HSE06": -1.37}}], "between_neutral_defects_in_HSE06": {"binding_eV": {"HSE06": 0.91}, "with_their_carriers_in_the_crystal": []}, "further_apart_in_r2SCAN": {"charge": -2, "about": "Some pairings beyond nearest neighbours, on the nearest pair's kinds of site, each relaxed once at its spin, with no search. A negative energy means that it's bound more strongly.", "pairings": [{"sites_apart_Å": 3.11, "energy_above_the_nearest_pair_eV": {"r2SCAN": -0.94}}, {"sites_apart_Å": 3.3, "energy_above_the_nearest_pair_eV": {"r2SCAN": -0.91}}, {"sites_apart_Å": 3.38, "energy_above_the_nearest_pair_eV": {"r2SCAN": -0.89}}, {"sites_apart_Å": 3.58, "energy_above_the_nearest_pair_eV": {"r2SCAN": -0.89}}]}}, "stable_charges_in_HSE06": [1, 0, -1, -2], "charge_transition_levels": [{"transition": "(+1/0)", "above_valence_band_eV": {"HSE06": 0.22, "PBE0": 0.6, "r2SCAN": -0.28, "r2SCAN_in_the_large_cell": -0.26}, "below_conduction_band_in_HSE06_eV": 5.55}, {"transition": "(0/-1)", "above_valence_band_eV": {"HSE06": 1.95, "PBE0": 2.32, "r2SCAN": 1.12, "r2SCAN_in_the_large_cell": 1.14}, "below_conduction_band_in_HSE06_eV": 3.83}, {"transition": "(-1/-2)", "above_valence_band_eV": {"HSE06": 2.98, "PBE0": 3.37, "r2SCAN": 2.42, "r2SCAN_in_the_large_cell": 2.43}, "below_conduction_band_in_HSE06_eV": 2.79}], "parts_alone": {"Al_Si": {"stable_charges_in_HSE06": [0, -1], "charge_transition_levels": [{"transition": "(0/-1)", "above_valence_band_eV": {"HSE06": 0.59, "PBE0": 0.97, "r2SCAN": 0.18, "r2SCAN_in_the_large_cell": 0.17}, "below_conduction_band_in_HSE06_eV": 5.18}]}, "C_N": {"stable_charges_in_HSE06": [1, 0, -1], "charge_transition_levels": [{"transition": "(+1/0)", "above_valence_band_eV": {"HSE06": 1.13, "PBE0": 1.5, "r2SCAN": 0.3, "r2SCAN_in_the_large_cell": 0.31}, "below_conduction_band_in_HSE06_eV": 4.65}, {"transition": "(0/-1)", "above_valence_band_eV": {"HSE06": 2.06, "PBE0": 2.44, "r2SCAN": 1.51, "r2SCAN_in_the_large_cell": 1.52}, "below_conduction_band_in_HSE06_eV": 3.72}]}}, "states": [{"method": "HSE06", "charge": 3, "stable_for_fermi_levels_eV": null, "net_spin_μB": 1, "structure": "One N lies between the sites, with 1 C at 1.26 Å, 1 Al at 1.94 Å, 1 Si at 2.04 Å and 2 N at 2.60 Å. One Al lies 0.88 Å from a 4-fold site of Si, with 4 N at 1.79 to 2.09 Å. One C lies 0.36 Å from a 3-fold site of N, with 1 N at 1.26 Å and 2 Si at 1.95 to 1.96 Å. A 3-fold site of N is empty, 1.31 Å from the N, 1.65 Å from the Al and 2.54 Å from the C. Its largest moments, in μB, are 0.55 on N and 0.11 on C.", "energy_eV": {"HSE06": 237.324}, "of_which_Kumagai_Oba_correction_eV": 1.816}, {"method": "HSE06", "charge": 2, "stable_for_fermi_levels_eV": null, "net_spin_μB": 0, "structure": "One Al lies 0.82 Å from a 4-fold site of Si, with 3 N at 1.75 to 1.78 Å. One C lies 0.93 Å from a 3-fold site of N, with 1 N at 1.32 Å and 2 Si at 1.91 to 1.94 Å. Those two atoms are 3.08 Å apart. Of the host's other atoms, these have drawn apart: Si–N from 1.73 to 2.84 Å.", "energy_eV": {"HSE06": 235.8}, "of_which_Kumagai_Oba_correction_eV": 0.816}, {"method": "HSE06", "charge": 1, "stable_for_fermi_levels_eV": [0.0, 0.22], "net_spin_μB": 1, "structure": "One C lies 0.81 Å from a 3-fold site of N, with 1 N at 1.54 Å, 2 Si at 1.93 Å and 1 Al at 2.26 Å. One Al lies on a 4-fold site of Si, with 3 N at 1.78 to 1.79 Å and 1 C at 2.26 Å. Those two atoms are 2.26 Å apart. Its largest moments, in μB, are 0.59 on C.", "energy_eV": {"HSE06": 235.568}, "of_which_Kumagai_Oba_correction_eV": 0.206, "nearest_atoms": ["C 0.84 -0.64 0.40", "Al -0.84 0.64 -0.40", "N 0.75 -0.59 1.94", "N -0.67 1.52 -1.94", "N -2.13 -0.60 -0.40", "N -0.74 1.56 1.13", "Si 0.47 -2.39 -0.31", "Si 2.41 0.23 -0.31"]}, {"method": "HSE06", "charge": 0, "stable_for_fermi_levels_eV": [0.22, 1.95], "net_spin_μB": 0, "structure": "One C lies 0.69 Å from a 3-fold site of N, with 1 N at 1.66 Å, 2 Si at 1.86 to 1.87 Å and 1 Al at 1.99 Å. One Al lies on a 4-fold site of Si, with 3 N at 1.82 to 1.83 Å and 1 C at 1.99 Å. Those two atoms are 1.99 Å apart.", "energy_eV": {"HSE06": 235.792}, "of_which_Kumagai_Oba_correction_eV": 0, "nearest_atoms": ["C 0.75 -0.57 0.32", "Al -0.75 0.57 -0.32", "N 0.71 -0.54 1.99", "N -0.81 1.60 1.17", "N -2.19 -0.54 -0.37", "N -0.70 1.52 -1.88", "Si 0.50 -2.32 -0.27", "Si 2.35 0.19 -0.27"], "next_state_found": {"method": "HSE06", "higher_by_eV": {"HSE06": 1.37}, "net_spin_μB": 2, "structure": "One Al lies on a 4-fold site of Si, with 3 N at 1.82 to 1.89 Å and 1 C at 1.89 Å. One C lies on a 3-fold site of N, with 2 Si at 1.78 Å and 1 Al at 1.89 Å. Those two atoms are 1.89 Å apart. Its largest moments, in μB, are 0.76 on C and 0.67 on N."}}, {"method": "HSE06", "charge": -1, "stable_for_fermi_levels_eV": [1.95, 2.98], "net_spin_μB": 1, "structure": "One Al lies on a 4-fold site of Si, with 3 N at 1.82 to 1.84 Å and 1 C at 1.91 Å. One C lies on a 3-fold site of N, with 2 Si at 1.77 Å and 1 Al at 1.91 Å. Those two atoms are 1.91 Å apart. Its largest moments, in μB, are 0.76 on C.", "energy_eV": {"HSE06": 237.74}, "of_which_Kumagai_Oba_correction_eV": 0.22, "nearest_atoms": ["Al 0.77 0.56 0.00", "C -0.77 -0.56 0.00", "Si -1.58 -1.05 -1.50", "Si -1.58 -1.05 1.50", "N 2.16 -0.61 0.00", "N 0.67 1.52 -1.56", "N 0.67 1.52 1.56"]}, {"method": "HSE06", "charge": -2, "stable_for_fermi_levels_eV": [2.98, 5.78], "net_spin_μB": 0, "structure": "One Al lies on a 4-fold site of Si, with 1 C at 1.83 Å and 3 N at 1.84 to 1.85 Å. One C lies on a 3-fold site of N, with 2 Si at 1.71 Å and 1 Al at 1.83 Å. Those two atoms are 1.83 Å apart.", "energy_eV": {"HSE06": 240.723}, "of_which_Kumagai_Oba_correction_eV": 0.87, "nearest_atoms": ["Al 0.72 0.57 0.00", "C -0.72 -0.57 0.00", "Si -1.53 -1.00 -1.44", "Si -1.53 -1.00 1.44", "N 2.18 -0.56 0.00", "N 0.73 1.55 1.57", "N 0.73 1.55 -1.57"], "next_state_found": {"method": "HSE06", "higher_by_eV": {"HSE06": 0.29}, "net_spin_μB": 0, "structure": "One C lies 0.35 Å from a 3-fold site of N, with 3 Si at 1.78 to 1.96 Å and 1 Al at 1.92 Å. One Al lies on a 4-fold site of Si, with 3 N at 1.82 to 1.83 Å and 1 C at 1.92 Å. Those two atoms are 1.92 Å apart. Of the host's other atoms, these have drawn apart: Si–N from 1.73 to 2.56 Å."}}, {"method": "HSE06", "charge": -3, "stable_for_fermi_levels_eV": null, "net_spin_μB": 1, "structure": "One C lies on a 3-fold site of N, with 3 Si at 1.78 to 1.94 Å and 1 Al at 1.91 Å. One Al lies on a 4-fold site of Si, with 3 N at 1.82 Å and 1 C at 1.91 Å. Those two atoms are 1.91 Å apart. Of the host's other atoms, these have drawn apart: Si–N from 1.73 to 2.76 Å. Its largest moments, in μB, are 0.16 on Si.", "energy_eV": {"HSE06": 247.288}, "of_which_Kumagai_Oba_correction_eV": 1.853}, {"method": "HSE06", "charge": -4, "stable_for_fermi_levels_eV": null, "net_spin_μB": 0, "structure": "One Si lies between the sites, with 3 N at 1.77 to 1.78 Å, 1 C at 1.97 Å and 2 Si at 2.42 to 2.43 Å. One C lies on a 3-fold site of N, with 3 Si at 1.77 to 1.97 Å and 1 Al at 1.89 Å. One Al lies on a 4-fold site of Si, with 3 N at 1.81 to 1.83 Å and 1 C at 1.89 Å. A 4-fold site of Si is empty, 1.01 Å from the Si, 2.93 Å from the C and 3.12 Å from the Al. Of the host's other atoms, these have drawn together: Si–Si from 2.91 to 2.40 Å.", "energy_eV": {"HSE06": 253.23}, "of_which_Kumagai_Oba_correction_eV": 3.26}], "search": {"charges_tried": [-4, -3, -2, -1, 0, 1, 2, 3, 4], "r2SCAN_relaxations_in_the_small_cell": 617, "r2SCAN_relaxations_in_the_main_cell": 53, "HSE06_relaxations": 26}, "host_crystal": {"lattice": "relaxed in r²SCAN", "primitive_cell_Å": ["0.0000 0.0000 -2.9056", "3.8027 -6.5865 0.0000", "-7.6055 0.0000 0.0000"], "atoms_Å": ["Si -4.0126 -3.9121 -2.1792", "Si 0.2099 -2.6744 -0.7264", "Si 1.3817 -5.4311 -0.7264", "Si -5.1844 -1.1554 -2.1792", "Si -2.2112 -1.5190 -2.1792", "Si -1.5916 -5.0676 -0.7264", "N -3.8027 -2.1955 -2.1792", "N 0.0000 -4.3910 -0.7264", "N -2.4278 -4.6168 -2.1792", "N -1.3750 -1.9697 -0.7264", "N -4.8211 -4.4109 -0.7264", "N 1.0184 -2.1756 -2.1792", "N 1.4094 -6.3806 -2.1792", "N -5.2121 -0.2059 -0.7264"], "static_permittivity_in_r2SCAN_xx_yy_zz": [7.7, 7.7, 7.7], "supercells": {"small": {"atoms": 84, "nearest_image_Å": 9.6}, "main": {"atoms": 168, "nearest_image_Å": 13.2, "matrix": [[0, 2, 1], [0, 1, -1], [-4, -1, 0]], "k_point": [0.105, -0.188, -0.292]}, "large": {"atoms": 336, "nearest_image_Å": 16.3}}}, "run_times": ["search of many r²SCAN relaxations, four at a time, in the small cell, 13 runs (84 atoms): 388 to 1,466 s each on 16 vCPUs (AMD EPYC).", "r²SCAN relaxation, in the main cell, 58 runs: 38 to 258 s each on 8 vCPUs (AMD EPYC).", "HSE06 band edges, in the primitive cell (14 atoms): 13 s on 32 vCPUs (AMD EPYC).", "r²SCAN band edges, in the primitive cell, 2 runs (14 atoms): 4 to 16 s each on 32 vCPUs (AMD EPYC).", "HSE06 relaxation, in the main cell, 27 runs: 5 to 16 s each on one H100.", "r²SCAN relaxation, in the large cell: 35 s on 32 vCPUs (AMD EPYC).", "r²SCAN relaxation, in the large cell, 4 runs: 5 to 8 s each on one H100.", "PBE0 relaxation, in the main cell, 5 runs: 5 to 7 s each on one H100.", "PBE0 band edges, in the primitive cell (14 atoms): 11 s on 32 vCPUs (AMD EPYC)."]}